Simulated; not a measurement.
{"formula": "SrRhGa3", "space_group": "P6_3/mmc", "property": "electric field gradients and quadrupole couplings", "method": {"name": "r²SCAN", "program": "dft", "known_error": "In our tests on 74 crystals, 83 quadrupole couplings of various elements lay typically 10% from the measured ones, and within 25% four times in five, though small ones can be far off."}, "notes": ["The gradients are for atoms at rest. Vzz is the tensor's principal value of largest size. A coupling is the size of eQVzz/h, for the isotope's tabulated quadrupole moment Q (Stone, IAEA, INDC(NDS)-0833, 2021)."], "caution": "Some of these results are doubtful; see the notes after them.", "values": {"sites": {"Sr": {"Vzz_1e21_V_per_m2": 1.03, "asymmetry": 0.0, "isotope": "87Sr", "quadrupole_coupling_size_MHz": 7.58, "highest_NQR_line_MHz": 1.26}, "Rh": {"Vzz_1e21_V_per_m2": -2.49, "asymmetry": 0.0}, "Ga": {"Vzz_1e21_V_per_m2": -5.56, "asymmetry": 0.85, "Vzz_axis": "at right angles to c", "isotope": "69Ga", "quadrupole_coupling_size_MHz": 23.0, "highest_NQR_line_MHz": 12.8}}}, "structure": {"cell": {"a": 6.361, "c": 5.694}, "sites": [["Sr", "2c", "1/3", "2/3", 0.25], ["Rh", "2a", 0, 0, 0], ["Ga", "6h", 0.8123, 0.6246, 0.25]], "relaxed_in": "r²SCAN", "starting_structure": "a calculated one from the Alexandria database"}, "ground_state": {"method": "r²SCAN", "program": "dft", "energy_above_hull_meV_per_atom": 120, "magnetic_order": "none"}, "notes_on_the_results": {"notes": ["By Löwdin's projections, Ga's p orbital along the axis of Vzz holds 0.70 electrons, and the two across it 0.65 each on average. These counts move charge from anions to cations, so they compare only between sites with like neighbours, and to about 0.03 electron. In our tests an imbalance of under 0.2 electron followed the gradient poorly.", "At Sr and Rh, a coarser mesh of k-points may change the gradient by up to a quarter, or by 0.04 × 10²¹ V/m² where it is small.", "Where the asymmetry is near 1, Vzz's sign and axis say little."]}, "run_times": {"this_property": ["r²SCAN single point with electric field gradients (10 atoms, 2,535 k-points): 12 s on 16 vCPUs (Intel Xeon).", "r²SCAN single point with electric field gradients (10 atoms, 1,100 k-points): 33 s on 4 vCPUs (Intel Xeon).", "r²SCAN single point (10 atoms, 576 k-points): 32 s on 4 vCPUs (Intel Xeon).", "Together these used 7.5 vCPU-minutes."]}}